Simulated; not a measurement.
{"formula": "Pd3Bi", "space_group": "Pmmn", "property": "electric field gradients and quadrupole couplings", "method": {"name": "r²SCAN", "program": "our DFT code", "known_error": "In our tests on 74 crystals, 83 quadrupole couplings of various elements lay typically 10% from the measured ones, and within 25% four times in five, though small ones can be far off."}, "notes": ["The gradients are for atoms at rest. Vzz is the tensor's principal value of largest size. A coupling is the size of eQVzz/h, for the isotope's tabulated quadrupole moment Q (Stone, IAEA, INDC(NDS)-0833, 2021, and for Bi arXiv:2503.19488). A site's number counts its element's sites in the structure's order. The gradients are calculated with harder PAW data than usual, which can change the gradients at elements other than Bi by about a tenth.", "Spin–orbit coupling is left out, which can move the gradients at and beside Bi. In our tests it moved some heavy elements' by next to nothing, and Bi's in Bi₂Se₃ by over half."], "caution": "Some of these results are doubtful; see the notes after them.", "structure": {"origin_choice": 2, "cell": {"a": 4.74, "b": 5.792, "c": 5.034}, "sites": [["Pd", "2a", 0.25, 0.25, 0.1826], ["Pd", "4e", 0.25, 0.0005, 0.6719], ["Bi", "2b", 0.25, 0.75, 0.1805]], "relaxed_in": "r²SCAN", "starting_structure": "a calculated one from the Open Quantum Materials Database"}, "values": {"sites": {"Pd1": {"Vzz_1e21_V_per_m2": 3.36, "asymmetry": 0.61, "isotope": "105Pd", "quadrupole_coupling_size_MHz": 53.6, "highest_NQR_line_MHz": 15.1}, "Pd2": {"Vzz_1e21_V_per_m2": 2.15, "asymmetry": 0.29, "isotope": "105Pd", "quadrupole_coupling_size_MHz": 34.3, "highest_NQR_line_MHz": 10.1}, "Bi": {"Vzz_1e21_V_per_m2": -2.99, "asymmetry": 0.9, "Vzz_axis": "along a", "isotope": "209Bi", "quadrupole_coupling_size_MHz": 30.6, "highest_NQR_line_MHz": 4.74}}}, "ground_state": {"method": "r²SCAN", "program": "our DFT code", "energy_above_hull_meV_per_atom": 0, "magnetic_order": "none"}, "notes_on_the_results": {"notes": ["At Bi, a coarser mesh of k-points changes the gradient by 7%.", "By Löwdin's projections, Bi's p orbital along the axis of Vzz holds 1.05 electrons, and the two across it 1.03 each on average. These counts move charge from anions to cations, so they compare only between sites with like neighbours, and to about 0.03 electron. In our tests an imbalance of under 0.2 electron followed the gradient poorly.", "The gradient at Pd1 and Pd2 is what is left of large parts that cancel. In our repeats of gradients over 0.3 × 10²¹ V/m² that passed our other checks, our DFT code's and VASP's sizes differed by over a quarter at 3 of 36 sites of Pd and 12 of 55 of Pt.", "At Pd1 and Pd2, a coarser mesh of k-points may change the gradient by up to a quarter, or by 0.04 × 10²¹ V/m² where it is small.", "Where the asymmetry is near 1, Vzz's sign and axis say little."]}, "run_times": {"this_property": ["Our DFT code, r²SCAN single point with electric field gradients, 2 runs (8 atoms, 800 eV cutoff): 31 s (1,296 k-points) and 62 s (2,860 k-points) on 16 vCPUs (AMD EPYC).", "Our DFT code, r²SCAN single point (8 atoms, 588 k-points): 31 s on 4 vCPUs (AMD EPYC).", "Together these used 27 vCPU-minutes."]}}